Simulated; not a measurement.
{"formula": "Ba2PbB6O12", "space_group": "R-3c", "property": "elastic stiffness", "method": {"name": "r²SCAN, from the stresses under strains of about 1% with the atoms relaxed, at 0 K", "program": "dft", "known_error": "In our tests of r²SCAN on semiconductors and insulators without moments, the bulk modulus was typically 6% from the measured one (167 crystals), and the shear modulus 4%, mostly too high (57)."}, "notes": ["The constants are the independent ones, in Voigt's notation, with x along a and y in the plane of a and b.", "The first three moduli are a polycrystal's, as Hill's means of Reuss's and Voigt's bounds, and they give the sound speeds and the Debye temperature. The hydrostatic bulk modulus is a single crystal's, in the limit of zero pressure. The minimum conductivity is Cahill's estimate of what vibrations alone would carry in the same solid fully disordered, at high temperature, and isn't the crystal's.", "An elastically stable crystal can still have unstable vibrations.", "The values leave out spin–orbit coupling.", "The remaining notes are on the crystal's structure and ground state.", "The gap in r²SCAN is typically 20 to 30% too narrow, by our tests.", "With spin–orbit coupling a gap in r²SCAN is usually too narrow, so it needn't be nearer the real one than the gap without."], "caution": "Some of these results are doubtful; see the notes after them.", "values": {"bulk_modulus_GPa": 51.2, "shear_modulus_GPa": 17.2, "young_modulus_GPa": 46.4, "poisson_ratio": 0.35, "elastically_stable": true, "elastic_constants_GPa": {"C11": 134, "C12": 61.0, "C13": 28.1, "C33": 44.9, "C44": 6.7, "C14": 4.4}, "density_g_per_cm3": 4.36, "hydrostatic_bulk_modulus_GPa": 41.6, "bulk_modulus_bounds_GPa": [41.6, 60.7], "shear_modulus_bounds_GPa": [11.5, 22.9], "universal_anisotropy_index": 5.4, "bulk_over_shear_modulus": 2.98, "young_moduli_along_x_y_z_GPa": [94.1, 94.1, 36.8], "linear_compressibilities_along_x_y_z_per_TPa": [2.35, 2.35, 19.3], "longitudinal_sound_speed_km_per_s": 4.12, "transverse_sound_speed_km_per_s": 1.99, "mean_sound_speed_km_per_s": 2.23, "debye_temperature_K": 280, "minimum_lattice_thermal_conductivity_W_per_m_K": 0.8}, "structure": {"cell": {"a": 7.225, "c": 37.337}, "sites": [["Ba", "12c", 0, 0, 0.1484], ["Pb", "6a", 0, 0, 0.25], ["B", "36f", 0.0389, 0.2134, 0.4599], ["O", "36f", 0.0067, 0.2638, 0.7961], ["O", "36f", 0.0372, 0.2069, 0.5413]], "relaxed_in": "r²SCAN", "starting_structure": "a calculated one from the Materials Project"}, "ground_state": {"method": "r²SCAN", "program": "dft", "energy_above_hull_meV_per_atom": 9, "magnetic_order": "none"}, "notes_on_the_results": {"notes": ["The crystal is so anisotropic that its polycrystal's moduli are only a rough guide."]}, "run_times": {"this_property": ["r²SCAN relaxation in a fixed cell for the elastic constants, 5 runs (42 atoms, 32 k-points): from 12 s (1 step) to 43 s (5 steps) on 16 vCPUs (AMD EPYC), summing to 2.5 min."]}}